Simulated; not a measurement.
{"formula": "Lu5NiPb3", "space_group": "P6_3/mcm", "property": "shifts of the vibrations at Γ with pressure", "method": {"name": "harmonic modes at Γ, from force constants by perturbation theory in r²SCAN, in cells with 2% less and more volume, with the shape and atoms relaxed", "program": "The DFT code, with our own scripts for the modes and their slopes", "known_error": "In our only test on a metal, Sb, the slope was nearly twice the measured one, while in 14 insulators without moments, half of 62 measured slopes, all under 10 cm⁻¹ per GPa, were met within 0.4."}, "notes": ["A Grüneisen parameter is −d ln ν/d ln V, and a slope is that times the frequency over the bulk modulus, both at zero pressure and 0 K.", "A line whose frequency is imaginary or zero is given no shift.", "Under 50 cm⁻¹ neither a Grüneisen parameter nor a slope counts as a value, since a small error in the forces can change them much.", "In our tests, two codes' Grüneisen parameters differed by up to 0.15 for lines above 170 cm⁻¹, and mostly by up to 0.4 for those from 90 to 150, and none under 90 was compared. For a line near 90 cm⁻¹ that pressure softens fast, they were −5.9 and −4.4.", "A negative frequency is an imaginary one.", "The k-points can move a metal's low modes far: in our tests a denser mesh raised one by half in one metal, and made a large imaginary one real in another.", "The vibrations are calculated without spin–orbit coupling, which can shift them with such heavy atoms."], "caution": "Some of these results are doubtful; see the notes after them.", "values": {"highest_mode_slope_cm-1_per_GPa": null, "highest_mode_gruneisen_parameter": null, "least_gruneisen_parameter_of_modes_from_50_cm-1": null, "modes": [{"frequency_cm-1": -33, "symmetry": "B1u", "allowed_in": "neither Raman nor infrared", "gruneisen_parameter": null, "slope_cm-1_per_GPa": null, "kinetic_energy_and_motion": "Lu 51%, Ni 41%"}, {"frequency_cm-1": -13, "symmetry": "E2u", "allowed_in": "neither Raman nor infrared", "gruneisen_parameter": null, "slope_cm-1_per_GPa": null, "kinetic_energy_and_motion": "Lu 82%, Ni 18%"}, {"frequency_cm-1": 35, "symmetry": "E1g", "allowed_in": "Raman", "gruneisen_parameter": null, "slope_cm-1_per_GPa": null, "kinetic_energy_and_motion": "Lu 51%, Pb 49%"}, {"frequency_cm-1": 48, "symmetry": "E1u", "allowed_in": "infrared", "gruneisen_parameter": null, "slope_cm-1_per_GPa": null, "kinetic_energy_and_motion": "Lu 66%, Ni 21%"}, {"frequency_cm-1": 51, "symmetry": "A2u", "allowed_in": "infrared", "gruneisen_parameter": null, "slope_cm-1_per_GPa": null, "kinetic_energy_and_motion": "Lu 66%, Pb 26%"}, {"frequency_cm-1": 54, "symmetry": "E2u", "allowed_in": "neither Raman nor infrared", "gruneisen_parameter": null, "slope_cm-1_per_GPa": null, "kinetic_energy_and_motion": "Pb 88%"}, {"frequency_cm-1": 56, "symmetry": "E2g", "allowed_in": "Raman", "gruneisen_parameter": null, "slope_cm-1_per_GPa": null, "kinetic_energy_and_motion": "Lu 52%, Pb 48%"}, {"frequency_cm-1": 66, "symmetry": "E1g", "allowed_in": "Raman", "gruneisen_parameter": null, "slope_cm-1_per_GPa": null, "kinetic_energy_and_motion": "Lu 99%"}, {"frequency_cm-1": 71, "symmetry": "A2g", "allowed_in": "neither Raman nor infrared", "gruneisen_parameter": null, "slope_cm-1_per_GPa": null, "kinetic_energy_and_motion": "Pb 52%, Lu 48%"}, {"frequency_cm-1": 71, "symmetry": "E1u", "allowed_in": "infrared", "gruneisen_parameter": null, "slope_cm-1_per_GPa": null, "kinetic_energy_and_motion": "Pb 51%, Lu 47%"}, {"frequency_cm-1": 75, "symmetry": "E2g", "allowed_in": "Raman", "gruneisen_parameter": null, "slope_cm-1_per_GPa": null, "kinetic_energy_and_motion": "Lu 72%, Pb 28%"}, {"frequency_cm-1": 76, "symmetry": "B1g", "allowed_in": "neither Raman nor infrared", "gruneisen_parameter": null, "slope_cm-1_per_GPa": null, "kinetic_energy_and_motion": "Lu 100%"}, {"frequency_cm-1": 76, "symmetry": "B2u", "allowed_in": "neither Raman nor infrared", "gruneisen_parameter": null, "slope_cm-1_per_GPa": null, "kinetic_energy_and_motion": "Lu 65%, Pb 35%"}, {"frequency_cm-1": 77, "symmetry": "B2g", "allowed_in": "neither Raman nor infrared", "gruneisen_parameter": null, "slope_cm-1_per_GPa": null, "kinetic_energy_and_motion": "Pb 89%"}, {"frequency_cm-1": 79, "symmetry": "E2u", "allowed_in": "neither Raman nor infrared", "gruneisen_parameter": null, "slope_cm-1_per_GPa": null, "kinetic_energy_and_motion": "Lu 89%"}, {"frequency_cm-1": 79, "symmetry": "A1g", "allowed_in": "Raman", "gruneisen_parameter": null, "slope_cm-1_per_GPa": null, "kinetic_energy_and_motion": "Pb 79%, Lu 21%"}, {"frequency_cm-1": 89, "symmetry": "A2u", "allowed_in": "infrared", "gruneisen_parameter": null, "slope_cm-1_per_GPa": null, "kinetic_energy_and_motion": "Lu 66%, Pb 34%"}, {"frequency_cm-1": 90, "symmetry": "B1u", "allowed_in": "neither Raman nor infrared", "gruneisen_parameter": null, "slope_cm-1_per_GPa": null, "kinetic_energy_and_motion": "Pb 89%"}, {"frequency_cm-1": 92, "symmetry": "B2g", "allowed_in": "neither Raman nor infrared", "gruneisen_parameter": null, "slope_cm-1_per_GPa": null, "kinetic_energy_and_motion": "Lu 89%"}, {"frequency_cm-1": 98, "symmetry": "E2g", "allowed_in": "Raman", "gruneisen_parameter": null, "slope_cm-1_per_GPa": null, "kinetic_energy_and_motion": "Lu 56%, Pb 44%"}, {"frequency_cm-1": 101, "symmetry": "E1g", "allowed_in": "Raman", "gruneisen_parameter": null, "slope_cm-1_per_GPa": null, "kinetic_energy_and_motion": "Pb 50%, Lu 50%"}, {"frequency_cm-1": 111, "symmetry": "A2g", "allowed_in": "neither Raman nor infrared", "gruneisen_parameter": null, "slope_cm-1_per_GPa": null, "kinetic_energy_and_motion": "Lu 75%, Pb 25%"}, {"frequency_cm-1": 111, "symmetry": "E2g", "allowed_in": "Raman", "gruneisen_parameter": null, "slope_cm-1_per_GPa": null, "kinetic_energy_and_motion": "Lu 63%, Pb 37%"}, {"frequency_cm-1": 113, "symmetry": "E1u", "allowed_in": "infrared", "gruneisen_parameter": null, "slope_cm-1_per_GPa": null, "kinetic_energy_and_motion": "Lu 52%, Pb 48%"}, {"frequency_cm-1": 115, "symmetry": "B2u", "allowed_in": "neither Raman nor infrared", "gruneisen_parameter": null, "slope_cm-1_per_GPa": null, "kinetic_energy_and_motion": "Pb 65%, Lu 35%"}, {"frequency_cm-1": 119, "symmetry": "E2g", "allowed_in": "Raman", "gruneisen_parameter": null, "slope_cm-1_per_GPa": null, "kinetic_energy_and_motion": "Lu 58%, Pb 42%"}, {"frequency_cm-1": 123, "symmetry": "A1g", "allowed_in": "Raman", "gruneisen_parameter": null, "slope_cm-1_per_GPa": null, "kinetic_energy_and_motion": "Lu 79%, Pb 21%"}, {"frequency_cm-1": 125, "symmetry": "E1u", "allowed_in": "infrared", "gruneisen_parameter": null, "slope_cm-1_per_GPa": null, "kinetic_energy_and_motion": "Lu 52%, Pb 48%"}, {"frequency_cm-1": 139, "symmetry": "A2g", "allowed_in": "neither Raman nor infrared", "gruneisen_parameter": null, "slope_cm-1_per_GPa": null, "kinetic_energy_and_motion": "Lu 77%, Pb 23%"}, {"frequency_cm-1": 140, "symmetry": "B1u", "allowed_in": "neither Raman nor infrared", "gruneisen_parameter": null, "slope_cm-1_per_GPa": null, "kinetic_energy_and_motion": "Lu 96%"}, {"frequency_cm-1": 150, "symmetry": "E2u", "allowed_in": "neither Raman nor infrared", "gruneisen_parameter": null, "slope_cm-1_per_GPa": null, "kinetic_energy_and_motion": "Ni 82%, Lu 18%"}, {"frequency_cm-1": 152, "symmetry": "A2u", "allowed_in": "infrared", "gruneisen_parameter": null, "slope_cm-1_per_GPa": null, "kinetic_energy_and_motion": "Ni 88%"}, {"frequency_cm-1": 154, "symmetry": "B1u", "allowed_in": "neither Raman nor infrared", "gruneisen_parameter": null, "slope_cm-1_per_GPa": null, "kinetic_energy_and_motion": "Lu 50%, Ni 48%"}, {"frequency_cm-1": 168, "symmetry": "E1u", "allowed_in": "infrared", "gruneisen_parameter": null, "slope_cm-1_per_GPa": null, "kinetic_energy_and_motion": "Ni 74%, Lu 26%"}], "bulk_modulus_GPa": 66, "percent_change_of_axes_for_1_percent_of_volume": {"a": 0.26, "c": 0.48}}, "structure": {"cell": {"a": 8.919, "c": 6.533}, "sites": [["Lu", "4d", "1/3", "2/3", 0], ["Lu", "6g", 0.2364, 0, 0.25], ["Ni", "2b", 0, 0, 0], ["Pb", "6g", 0.6001, 0, 0.25]], "relaxed_in": "r²SCAN", "starting_structure": "a calculated one from the Materials Project"}, "ground_state": {"method": "r²SCAN", "program": "dft", "energy_above_hull_meV_per_atom": 12, "magnetic_order": "none"}, "notes_on_the_results": {"notes": ["If it's really a metal, free electrons largely hide the infrared lines.", "An imaginary frequency means that in r²SCAN the crystal would distort along that vibration. Moving the atoms along the vibration at 33i cm⁻¹ would lower the space group to P-62m.", "No shift counts as a value, since the structure is unstable as calculated.", "Its harmonic spectrum, by frozen waves, has a mode of 38i cm⁻¹ at M, so the crystal may distort at 0 K, and all of this is for the undistorted structure."]}, "run_times": {"this_property": ["r²SCAN relaxation in a fixed cell, 5 runs (18 atoms, 288 k-points): from 13 s (1 step) to 56 s (4 steps) on 16 vCPUs, summing to 2.3 min.", "r²SCAN DFPT Γ-point phonons with their ground state, 3 runs (18 atoms, 288 k-points): 31 to 46 min each on 32 vCPUs (AMD EPYC), summing to 1.8 h.", "Together these used 59 vCPU-hours."]}}